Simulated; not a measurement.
{"material": "Ti₅Si₃ on BeTe(110)", "family": "semiconductors under one contact", "design": {"semiconductor": "BeTe", "face": "(110)", "contact": "Ti5Si3"}, "name": "Ti₅Si₃ on BeTe(110)", "semiconductor": "BeTe", "semiconductor_face": "(110)", "contact": "Ti5Si3", "contact_structure": "Mn₅Si₃ type", "contact_space_group": "P6_3/mcm", "spin": "none, so any magnetic order is left out", "terminating_element": null, "segregated_element": null, "method": "Periodic cells of alternating semiconductor and contact, each with two interfaces and its own orientation of the contact, which takes the strain. The learned potential PET-MAD chose each cell's endings and arrangement. Our DFT code then relaxed all but the semiconductor's middle in r²SCAN (PAW, 480 eV). A barrier joins r²SCAN's Fermi level to the bulk's HSE06 band edges through the electrostatic potential in that middle, with spin–orbit coupling in the valence edge. It and the interface energy are means of the cell's two interfaces. The interface energy is against the bulk semiconductor and the strained contact, whose strain energy is the learned potential's, at the chemical potentials given, which are in the middle of any range that is left free, and against the pure element for any added atoms. That with no reservoir has each cell at the potentials that favour it least, of those that the two crystals allow. A relaxation has settled once its forces are under 0.12 eV/Å and the next step promises under 0.03 eV, or once they are under 0.35 eV/Å and two steps have gained under 0.03 eV.", "check_against_measurements": {"summary": "The calculated electron barriers were compared with 84 published values, for cleanly laid metals and a few silicides on 16 semiconductors, and their difference between two semiconductors under one contact was 0.42 eV off (root mean square), or 0.38 eV without two partly finished cases. Diamond, SiC, GaN and ZnO were then set aside, as their barriers had been 0.6 to 1.2 eV off in separate checks of changing the contact, and on the other eleven it was 0.30 eV off, against 0.58 eV for predicting none, with barriers that were 0.16 eV too low on average, and nearly 0.4 eV on ZnS, ZnTe and CdTe. The difference between two contacts on one III–V crystal was worse than predicting none, and so was that between two nitrides or other such compounds on Si or Ge. On Ge, counting a later comparison, six of the seven contacts that were calculated under 0.35 eV measure 0.49 to 0.60. The ordered alloys, InAs, GaSb, AlSb, AlP, BP, BAs, BeTe, CdSe, the polar faces of CdS, compound contacts on any of these but Si and Ge, hole barriers, interface energies and the effect of changing the face are unchecked.", "properties": {"electron barrier": {"bar": "missed, with an error in a change of 0.42 eV, against a bar of 0.40 and 1.50 for predicting no change, once two partly finished cases are counted", "least_change_taken_as_resolved": "0.45 eV"}}, "failed": {"a barrier's change between two contacts on one III–V crystal": "an error in a change of 0.22 eV, against a bar of 0.40 and 0.17 for predicting no change", "a barrier's change between two nitrides or other such compounds on Si or Ge": "an error in a change of 0.36 eV, against a bar of 0.40 and 0.26 for predicting no change"}}, "notes": ["with one cell, the barrier is that of the arrangement found, and another search could give a different one", "every interface is clean and at 0 K; the search lets the outer 3 to 4 Å of each crystal mix, which for a reactive metal can take up most or all of the contact, as that may be only 11 Å thick", "the search is short and can miss the lowest arrangement, and the barriers have no image lowering or band bending", "the k-mesh is shifted to leave out the zone's centre, so states at a band's very edge aren't sampled; a negative barrier means that the Fermi level lies in the band, and its size is rough", "VASP supplied the band edges' small steps from the k-mesh to the true extrema, and the spin–orbit shift"], "caution": "Some of these results are doubtful; see the notes after them.", "electron_barrier_eV": 1.34, "hole_barrier_eV": 1.06, "hse06_band_gap_eV": 2.41, "interface_energy_J_per_m2": 1.28, "interface_energy_with_no_reservoir_J_per_m2": 1.73, "values_are": "means over the cells", "cells_without_a_result": 0, "barrier_standard_error_eV": 0.14, "barrier_standard_error_is": "from the 0.14 eV by which such a contact's cells usually scatter", "chemical_potentials_against_the_elements_eV": {"Be": -0.47, "Te": -0.47, "Ti": -0.65, "Si": -1.08}, "cells": [{"contact_face": "(10-10)", "contact_strains_percent": [-4.1, -6.9], "area_angstrom2": 68.0, "formula": "Be39Si24Te43Ti43", "electron_barrier_eV": 1.34, "hole_barrier_eV": 1.06, "interface_energy_J_per_m2": 1.28, "rough_electron_barriers_at_the_semiconductors_upper_and_lower_faces_from_the_field_in_its_middle_eV": [1.21, 1.48], "k_mesh": [4, 4, 1], "largest_force_eV_per_angstrom": 0.069, "relaxation_settled": true, "thickest_mixed_layer_angstrom": 1.3, "contact_atoms": 67, "contact_atoms_over_3.6_angstrom_from_the_semiconductors": 42, "structure_from_the_learned_potential": {"lattice_angstrom": [[4.002, 5.66, 0.0], [-8.005, 5.66, 0.0], [-2.152, -0.377, 43.542]], "species": ["Ti", "Ti", "Ti", "Ti", "Si", "Si", "Si", "Si", "Si", "Si", "Si", "Si", "Ti", "Ti", "Ti", "Ti", "Ti", "Ti", "Ti", "Ti", "Te", "Te", "Te", "Te", "Te", "Te", "Te", "Be", "Be", "Be", "Be", "Be", "Be", "Te", "Te", "Te", "Te", "Te", "Te", "Be", "Be", "Be", "Te", "Te", "Te", "Be", "Be", "Be", "Te", "Te", "Te", "Be", "Be", "Be", "Te", "Te", "Te", "Be", "Be", "Be", "Te", "Te", "Te", "Be", "Be", "Be", "Te", "Te", "Te", "Be", "Be", "Be", "Te", "Te", "Te", "Be", "Be", "Be", "Te", "Te", "Te", "Be", "Be", "Be", "Be", "Te", "Be", "Be", "Te", "Te", "Be", "Be", "Te", "Be", "Te", "Te", "Te", "Te", "Te", "Ti", "Ti", "Ti", "Be", "Be", "Be", "Si", "Si", "Si", "Si", "Ti", "Ti", "Ti", "Ti", "Ti", "Ti", "Ti", "Ti", "Ti", "Ti", "Ti", "Ti", "Si", "Si", "Si", "Si", "Si", "Si", "Si", "Si", "Ti", "Ti", "Ti", "Ti", "Ti", "Ti", "Ti", "Ti", "Ti", "Ti", "Si", "Si", "Si", "Si", "Ti", "Ti", "Ti", "Ti", "Ti", "Ti"], "cartesian_positions_angstrom": [[-1.994, 9.478, -18.024], [0.004, 8.067, -18.027], [-3.998, 10.892, -18.016], [2.003, 6.648, -18.013], [1.764, 4.182, -17.452], [-1.76, 3.458, -17.447], [-5.753, 6.28, -17.442], [-2.237, 7.013, -17.438], [-3.77, 9.067, -16.286], [0.205, 6.256, -16.287], [-0.208, 1.386, -16.284], [-4.211, 4.227, -16.286], [0.003, 3.823, -15.491], [-5.993, 8.068, -15.485], [-2.003, 5.235, -15.456], [-3.995, 6.645, -15.447], [2.492, 5.218, -15.143], [-2.503, 2.418, -15.135], [-6.482, 5.234, -15.133], [-1.498, 8.065, -15.128], [-0.04, 1.652, -13.542], [0.071, 5.968, -13.5], [-3.982, 8.864, -13.491], [-4.038, 4.468, -13.45], [-2.005, 7.172, -10.164], [-5.999, 7.159, -10.151], [2.003, 7.173, -10.131], [-3.997, 6.023, -9.559], [-0.007, 6.041, -9.552], [0.002, 0.382, -9.528], [-2.001, 8.46, -8.06], [-6.004, 8.462, -8.057], [-1.999, 2.812, -8.043], [0.002, 4.235, -8.009], [-4.002, 4.231, -8.004], [-4.002, 9.887, -8.004], [-2.001, 7.075, -6.004], [-6.004, 7.075, -6.004], [-2.001, 1.415, -6.004], [-4.002, 5.66, -6.004], [-8.005, 5.66, -6.004], [0.0, 5.66, -6.004], [-4.002, 4.245, -4.002], [-4.002, 9.905, -4.002], [0.0, 4.245, -4.002], [-2.001, 8.49, -4.002], [-6.004, 8.49, -4.002], [-2.001, 2.83, -4.002], [-2.001, 7.075, -2.001], [-6.004, 7.075, -2.001], [-2.001, 1.415, -2.001], [-4.002, 5.66, -2.001], [-8.005, 5.66, -2.001], [0.0, 5.66, -2.001], [-4.002, 4.245, 0.0], [-4.002, 9.905, 0.0], [0.0, 4.245, 0.0], [-2.001, 8.49, 0.0], [-6.004, 8.49, 0.0], [-2.001, 2.83, 0.0], [-2.001, 7.075, 2.001], [-6.004, 7.075, 2.001], [-2.001, 1.415, 2.001], [-4.002, 5.66, 2.001], [-8.005, 5.66, 2.001], [0.0, 5.66, 2.001], [-4.002, 4.245, 4.002], [-4.002, 9.905, 4.002], [0.0, 4.245, 4.002], [-2.001, 8.49, 4.002], [-6.004, 8.49, 4.002], [-2.001, 2.83, 4.002], [-2.001, 7.075, 6.004], [-6.004, 7.075, 6.004], [-2.001, 1.415, 6.004], [-4.002, 5.66, 6.004], [-8.005, 5.66, 6.004], [0.0, 5.66, 6.004], [-0.012, 4.222, 8.006], [-3.989, 9.917, 8.017], [-4.011, 4.244, 8.033], [-2.02, 2.826, 7.971], [-5.986, 8.492, 7.988], [-2.01, 8.492, 7.99], [-0.068, 5.666, 9.965], [1.981, 6.996, 9.927], [-3.949, 11.345, 10.013], [-3.996, 5.628, 10.065], [-2.029, 7.069, 10.005], [-5.967, 7.098, 10.006], [2.05, 3.097, 11.778], [-2.107, 2.826, 11.772], [-0.126, 4.241, 11.988], [-1.993, 8.479, 11.966], [-3.888, 10.005, 12.062], [-4.032, 4.23, 12.134], [1.937, 6.876, 13.774], [-5.957, 7.922, 14.052], [-2.075, 7.001, 14.079], [-2.109, 3.953, 14.403], [0.489, 4.734, 14.842], [-4.701, 10.387, 14.973], [-0.136, 2.019, 15.06], [-3.919, 7.76, 15.566], [-0.328, 7.579, 15.62], [-3.53, 3.703, 16.572], [-0.782, 3.445, 16.618], [-7.482, 6.243, 16.64], [-4.838, 6.012, 16.658], [-2.014, 5.825, 16.696], [-2.306, 9.509, 16.714], [1.809, 6.79, 16.735], [1.934, 2.936, 16.822], [0.336, 4.826, 18.382], [-3.719, 7.62, 18.315], [-0.588, 7.742, 18.306], [-4.629, 10.54, 18.402], [-4.149, 4.847, 18.843], [-0.149, 2.023, 18.787], [-2.138, 3.451, 18.823], [-6.164, 6.26, 18.863], [-1.914, 5.92, 19.303], [-5.93, 8.717, 19.366], [1.628, 6.656, 19.333], [-2.384, 9.444, 19.302], [-3.906, 3.061, 20.697], [-7.929, 5.91, 20.717], [-0.373, 3.801, 20.704], [-4.385, 6.646, 20.707], [-0.15, 6.268, 21.164], [-4.146, 9.103, 21.174], [-2.145, 7.685, 21.171], [1.852, 4.859, 21.184], [-2.617, 4.896, 21.653], [-6.623, 7.718, 21.685], [-1.68, 1.992, 21.677], [-5.68, 4.812, 21.656], [-0.026, 8.569, 23.378], [-4.031, 11.394, 23.386], [1.245, 6.13, 23.352], [-2.748, 8.957, 23.344], [-1.542, 6.413, 23.345], [-5.545, 9.245, 23.352], [-0.268, 3.976, 23.382], [-4.268, 6.805, 23.383], [-1.665, 2.006, 25.006], [-5.663, 4.841, 24.991], [-2.636, 4.875, 24.997], [-6.638, 7.704, 25.0]]}, "structure_relaxed_in_r2scan": {"lattice_angstrom": [[4.002, 5.66, 0.0], [-8.005, 5.66, 0.0], [-2.152, -0.368, 43.546]], "species": ["Ti", "Ti", "Ti", "Ti", "Si", "Si", "Si", "Si", "Si", "Si", "Si", "Si", "Ti", "Ti", "Ti", "Ti", "Ti", "Ti", "Ti", "Ti", "Te", "Te", "Te", "Te", "Te", "Te", "Te", "Be", "Be", "Be", "Be", "Be", "Be", "Te", "Te", "Te", "Te", "Te", "Te", "Be", "Be", "Be", "Te", "Te", "Te", "Be", "Be", "Be", "Te", "Te", "Te", "Be", "Be", "Be", "Te", "Te", "Te", "Be", "Be", "Be", "Te", "Te", "Te", "Be", "Be", "Be", "Te", "Te", "Te", "Be", "Be", "Be", "Te", "Te", "Te", "Be", "Be", "Be", "Te", "Te", "Te", "Be", "Be", "Be", "Be", "Te", "Be", "Be", "Te", "Te", "Be", "Be", "Te", "Be", "Te", "Te", "Te", "Te", "Te", "Ti", "Ti", "Ti", "Be", "Be", "Be", "Si", "Si", "Si", "Si", "Ti", "Ti", "Ti", "Ti", "Ti", "Ti", "Ti", "Ti", "Ti", "Ti", "Ti", "Ti", "Si", "Si", "Si", "Si", "Si", "Si", "Si", "Si", "Ti", "Ti", "Ti", "Ti", "Ti", "Ti", "Ti", "Ti", "Ti", "Ti", "Si", "Si", "Si", "Si", "Ti", "Ti", "Ti", "Ti", "Ti", "Ti"], "cartesian_positions_angstrom": [[-1.996, 9.478, -18.005], [0.003, 8.063, -18.014], [-3.998, 10.892, -17.992], [2.003, 6.648, -17.99], [1.758, 4.172, -17.459], [-1.76, 3.464, -17.456], [-5.746, 6.286, -17.454], [-2.243, 7.008, -17.45], [-3.785, 9.04, -16.295], [0.184, 6.232, -16.297], [-0.19, 1.415, -16.296], [-4.197, 4.24, -16.297], [-0.002, 3.826, -15.499], [-5.985, 8.062, -15.492], [-2.01, 5.232, -15.463], [-3.993, 6.638, -15.454], [2.497, 5.223, -15.196], [-2.503, 2.407, -15.187], [-6.488, 5.231, -15.188], [-1.496, 8.062, -15.178], [-0.048, 1.613, -13.549], [0.076, 5.986, -13.5], [-3.953, 8.876, -13.497], [-4.059, 4.446, -13.458], [-2.004, 7.168, -10.136], [-6.002, 7.157, -10.13], [1.999, 7.174, -10.106], [-3.999, 6.013, -9.563], [-0.005, 6.029, -9.552], [-0.002, 0.376, -9.525], [-2.003, 8.466, -8.053], [-6.004, 8.465, -8.051], [-2.001, 2.815, -8.036], [0.002, 4.228, -7.996], [-4.004, 4.225, -7.994], [-4.004, 9.882, -7.992], [-2.001, 7.075, -6.004], [-6.004, 7.075, -6.004], [-2.001, 1.415, -6.004], [-4.002, 5.66, -6.004], [-8.005, 5.66, -6.004], [0.0, 5.66, -6.004], [-4.002, 4.245, -4.002], [-4.002, 9.905, -4.002], [0.0, 4.245, -4.002], [-2.001, 8.49, -4.002], [-6.004, 8.49, -4.002], [-2.001, 2.83, -4.002], [-2.001, 7.075, -2.001], [-6.004, 7.075, -2.001], [-2.001, 1.415, -2.001], [-4.002, 5.66, -2.001], [-8.005, 5.66, -2.001], [0.0, 5.66, -2.001], [-4.002, 4.245, 0.0], [-4.002, 9.905, 0.0], [0.0, 4.245, 0.0], [-2.001, 8.49, 0.0], [-6.004, 8.49, 0.0], [-2.001, 2.83, 0.0], [-2.001, 7.075, 2.001], [-6.004, 7.075, 2.001], [-2.001, 1.415, 2.001], [-4.002, 5.66, 2.001], [-8.005, 5.66, 2.001], [0.0, 5.66, 2.001], [-4.002, 4.245, 4.002], [-4.002, 9.905, 4.002], [0.0, 4.245, 4.002], [-2.001, 8.49, 4.002], [-6.004, 8.49, 4.002], [-2.001, 2.83, 4.002], [-2.001, 7.075, 6.004], [-6.004, 7.075, 6.004], [-2.001, 1.415, 6.004], [-4.002, 5.66, 6.004], [-8.005, 5.66, 6.004], [0.0, 5.66, 6.004], [-0.007, 4.224, 7.999], [-3.987, 9.92, 8.01], [-4.006, 4.242, 8.019], [-2.013, 2.826, 7.976], [-5.982, 8.493, 7.998], [-2.009, 8.493, 7.996], [-0.063, 5.662, 9.977], [1.99, 7.001, 9.921], [-3.936, 11.346, 10.016], [-3.988, 5.621, 10.056], [-2.022, 7.065, 9.991], [-5.956, 7.096, 10.002], [2.061, 3.09, 11.782], [-2.095, 2.818, 11.769], [-0.111, 4.23, 11.968], [-1.99, 8.467, 11.962], [-3.877, 9.991, 12.04], [-4.027, 4.221, 12.11], [1.947, 6.835, 13.768], [-5.946, 7.975, 14.085], [-2.061, 6.955, 14.075], [-2.103, 3.891, 14.396], [0.451, 4.728, 14.846], [-4.687, 10.372, 15.001], [-0.164, 2.046, 15.04], [-3.886, 7.751, 15.595], [-0.371, 7.567, 15.675], [-3.53, 3.703, 16.572], [-0.813, 3.465, 16.622], [-7.466, 6.22, 16.623], [-4.848, 6.023, 16.654], [-2.031, 5.822, 16.726], [-2.308, 9.521, 16.73], [1.822, 6.821, 16.744], [1.908, 2.946, 16.836], [0.334, 4.84, 18.371], [-3.726, 7.642, 18.316], [-0.585, 7.751, 18.32], [-4.635, 10.554, 18.41], [-4.146, 4.857, 18.828], [-0.152, 2.031, 18.778], [-2.14, 3.466, 18.831], [-6.168, 6.268, 18.858], [-1.92, 5.932, 19.319], [-5.932, 8.723, 19.376], [1.625, 6.667, 19.343], [-2.384, 9.451, 19.319], [-3.916, 3.068, 20.701], [-7.939, 5.922, 20.717], [-0.367, 3.811, 20.702], [-4.385, 6.662, 20.708], [-0.153, 6.275, 21.189], [-4.147, 9.115, 21.197], [-2.147, 7.691, 21.2], [1.848, 4.868, 21.202], [-2.618, 4.899, 21.66], [-6.623, 7.723, 21.687], [-1.682, 2.004, 21.676], [-5.684, 4.822, 21.648], [-0.047, 8.552, 23.379], [-4.051, 11.381, 23.383], [1.243, 6.135, 23.364], [-2.751, 8.97, 23.356], [-1.541, 6.416, 23.358], [-5.547, 9.255, 23.363], [-0.252, 4.005, 23.375], [-4.248, 6.84, 23.383], [-1.653, 2.029, 24.961], [-5.65, 4.864, 24.954], [-2.647, 4.867, 24.958], [-6.649, 7.698, 24.958]]}}], "notes_on_the_results": {"notes": ["in cell 1 the two interfaces together are rich in the semiconductor's anions, as the search could choose among a face's endings and add atoms; a real contact with fewer to draw on could have another barrier", "the search could add or remove atoms at the chemical potentials given, as if from a reservoir, and the interface energy includes what that gained; had the two crystals been their only source, with pure elements left over, the same cells would give 1.73 J/m², or less if those elements reacted in turn"]}, "run_times": ["structure search with the learned potential PET-MAD (149 atoms): 745 s on 16 vCPUs (AMD EPYC).", "r²SCAN relaxation in our DFT code (149 atoms): 189 s on 16 vCPUs (AMD EPYC).", "r²SCAN single point in our DFT code (149 atoms): 808 s on 16 vCPUs (AMD EPYC)."]}